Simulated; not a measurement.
{"formula": "BaLaCuTiO6", "space_group": "Pmma", "property": "Bader charges", "method": {"name": "r²SCAN, with Bader's analysis of the density", "program": "our DFT code", "known_error": "In our tests on over 100 crystals, our DFT code's and VASP's mean charges of an element differed by 0.01 e in the median, and by about 0.3 e at most, in perchlorates, where our DFT code's match a calculation with all the electrons."}, "notes": ["Sites are numbered by element in the order of the structure's list, and are given only where an element's atoms differ by 0.05 e or more.", "A Bader charge is not an oxidation state: in a salt it's usually smaller, and in an alloy it also counts how the atoms share the space.", "Our own script averages the atoms' charges, and gives any maximum of the density on a bond between two like atoms of a non-metal or metalloid to those atoms.", "The remaining notes are on the crystal's structure and ground state.", "r²SCAN can choose the wrong magnetic order, or give one to a crystal that really has none."], "caution": "The crystal's structure or ground state is in some doubt; see the notes after the results.", "values": {"mean_charges_e": {"Ba": 1.57, "La": 2.19, "Cu": 1.42, "Ti": 2.32, "O": -1.25}, "charges_of_unlike_sites_e": {"O1": -1.3, "O2": -1.2, "O3": -1.31, "O4": -1.2, "O5": -1.2, "O6": -1.29, "O7": -1.18, "O8": -1.3, "O9": -1.26}, "mean_basin_volumes_Å3": {"Ba": 19.9, "La": 17.6, "Cu": 7.1, "Ti": 6.8, "O": 11.6}}, "structure": {"cell": {"a": 5.573, "b": 3.926, "c": 22.075}, "sites": [["Ba", "2e", 0.25, 0, 0.0643], ["Ba", "2e", 0.25, 0, 0.805], ["La", "2e", 0.25, 0, 0.3197], ["La", "2e", 0.25, 0, 0.5612], ["Cu", "2f", 0.25, 0.5, 0.4395], ["Cu", "2f", 0.25, 0.5, 0.6822], ["Ti", "2f", 0.25, 0.5, 0.1934], ["Ti", "2f", 0.25, 0.5, 0.9353], ["O", "2b", 0, 0.5, 0], ["O", "2d", 0, 0.5, 0.5], ["O", "2e", 0.25, 0, 0.1958], ["O", "2e", 0.25, 0, 0.4386], ["O", "2e", 0.25, 0, 0.6765], ["O", "2e", 0.25, 0, 0.9353], ["O", "4j", -0.0002, 0.5, 0.6211], ["O", "4j", 0.0006, 0.5, 0.871], ["O", "4j", 0.0147, 0.5, 0.2579]], "relaxed_in": "r²SCAN", "starting_structure": "a calculated one from the Materials Project"}, "ground_state": {"method": "r²SCAN", "program": "our DFT code", "energy_above_hull_meV_per_atom": 25, "magnetic_order": "antiferromagnetic"}, "notes_on_the_results": {"notes": ["The remaining notes are on the crystal's structure and ground state.", "Without a U, the gap in r²SCAN of a compound with moments on an open d shell can be several times too narrow."]}, "run_times": {"this_property": ["Our DFT code, r²SCAN single point with Bader charges (80 atoms, 40 k-points, spin-polarised): 2.7 min on 16 vCPUs (AMD EPYC)."]}}